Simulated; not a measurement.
{"material": "Hf0.5Zr0.5O2 with Y on 3.12% of the cation sites, Ga on 3.12% of the cation sites and compensating vacancies on 1.56% of the O sites, stress-free", "series": ["Hf0.5Zr0.5O2 with 1 X on cation sites, 1 Ga on cation sites and 1 anion vacancy, in a cell of 32 formula units, stress-free: the element X changes", "Hf0.5Zr0.5O2 with 1 Y on cation sites, 1 X on cation sites and 1 anion vacancy, in a cell of 32 formula units, stress-free: the element X changes", "Fluorite oxides with 1 Y on cation sites, 1 Ga on cation sites and 1 anion vacancy, in a cell of 32 formula units, stress-free: the host changes", "Hf0.5Zr0.5O2 with n Y on cation sites, n Ga on cation sites and n anion vacancies, in a cell of 32 formula units, stress-free: the number n changes"], "method": "Plane-wave PAW DFT in our DFT code, with static nuclei, in a neutral periodic cell of 32 formula units, Hf15Zr15YGaO63. Structures were searched with the learned potential PET-MAD, which also proposed the steps, and relaxed on r²SCAN+rVV10's forces at the k-point (¼, ¼, ¼). Values in r²SCAN, PBEsol and LDA are each relaxed again in that functional, on its own lattice, and HSE06's are single points on the r²SCAN+rVV10 structures. Energies, gaps and charges are taken on four k-points that include Γ, after a search for lower electronic states, which also tries spin in the main method, and in the others if the gap is narrow. A gap is between the last filled and the first empty level there, a defect's included. The smooth cutoff is centred at 570 eV, or 510 eV in HSE06. The cell's edges are free and its angles held. The polar phase's long axis is a, its polar and spacer layers alternate along b, and its polar axis is c. Space groups are those of the pure oxides. The starting state was tested for a plateau by relaxing its atoms further, towards 0.001 eV/Å, and then its cell if they moved, and any fall of over 0.5 meV per formula unit was kept. The reversed states and any minimum on a route weren't tested so. The cations are in one fixed quasi-random arrangement. Coordinations are Hoppe's effective ones, with their weighted bond lengths. The dopants' and vacancies' sites aren't searched again in the reversed state, so it can differ in energy. Uniform reversal is a climbing elastic band on which the rows of anions along c are held in step, as is the ions' net shift along a and b. The atoms are otherwise free. A barrier is its top over the starting state. That top wasn't tested for a second unstable direction, so a lower way may lie beside it. The polarisation is half the charge that a reversal moves along c, by Berry phases. Those phases, and the images' and the reversed state's energies, are at (¼, ¼, ¼). The steepest slope is the field along c at which the band's own path would run downhill throughout. Nothing is relaxed in a field, so it only estimates the intrinsic coercive field. Real films switch by nuclei and moving walls, at lower fields. The free path holds no atoms, and its barrier depends on the cell's size. It was searched with PET-MAD, on which its way between the saddles rests. The other methods have only the saddle that is highest in the main one.", "known_errors": ["The checks against measurements give mean differences, for r²SCAN+rVV10 unless another method is named. Our marks were set beforehand. A value's is in brackets, and changes between compositions or stresses have to be within 50% of their size, with 80% going the right way.", "The polarisation by the tetragonal route, against spontaneous ones inferred from Y-doped HfO2 films: 12% off on 3 values (mark 20%). This met our marks.", "That polarisation, against √3 times the remanent one of (111) HfO2 films with Ce, Y or Zr: 2.1 times as large on 5 values (mark 20%); the changes are 46% off; 2 of 2 go the right way. This missed our marks. A remanent value counts only the part of a film that is polar and switches.", "The steepest slope of a uniform reversal's energy against its polarisation, on the route where it's least, against the coercive fields along c of (111) HfO2 films with Ce, Y or Zr: 7.7 times as large on 5 values (mark 50%). This missed our marks. Films switch by nuclei and moving walls.", "Barriers have no measured values. Other dopants weren't checked, nor the effects of vacancies or strain.", "VASP's r²SCAN+rVV10 differs by 4% on 22 barriers (of 74 meV per formula unit on average).", "In undoped crystals, on 24 barriers (of 106 meV per formula unit on average), the differences from the RPA are 5% for r²SCAN+rVV10, 7% for r²SCAN, 5% for PBEsol, 9% for LDA and 12% for HSE06.", "The free path is searched twice, the second time harder, and the lower sound one is kept. ", "Our DFT code warns that the Berry phases' mesh is coarse, but 2×2×4 k-points changed 15 polarisations by 0.3% at most.", "Another quasi-random arrangement of the dopants changed 48 uniform barriers by 11% on average, and 37 meV per formula unit at most."], "doubts": ["Some of these results are doubtful; see the notes after them."], "starting_state": {"r²SCAN+rVV10": {"a_b_c_A": [5.244, 5.046, 5.076], "volume_per_cation_site_A3": 33.58, "by_element": {"Y": {"coordination": 6.8, "bond_A": 2.262, "bader_charge_e": 2.25}, "Hf": {"coordination": 6.7, "bond_A": 2.132, "bader_charge_e": 2.73}, "Zr": {"coordination": 6.6, "bond_A": 2.14, "bader_charge_e": 2.68}, "Ga": {"coordination": 4.4, "bond_A": 1.941, "bader_charge_e": 1.99}, "O": {"coordination": 3.4, "bond_A": 2.132, "bader_charge_e": -1.36}}, "mean_anion_shifts_from_fluorite_A": {"tetragonal_along_a": 0.338, "polar_along_c": 0.263, "antipolar_along_c": 0.253}}, "gap_eV": {"r²SCAN+rVV10": 3.97, "HSE06": 5.08}}, "uniform_reversal": {"by the tetragonal structure": {"motion": "The threefold oxygens go back through their fluorite sites, and the same layers end polar.", "barrier_meV_per_formula_unit": {"r²SCAN+rVV10": 41.2, "r²SCAN": 40.1, "PBEsol": 40.2, "HSE06": 38.6}, "polarisation_uC_per_cm2": {"r²SCAN+rVV10": 47.7, "r²SCAN": 45.9, "PBEsol": 48.5, "LDA": 49.9}, "steepest_slope_as_a_field_there_and_back_MV_per_cm": {"r²SCAN+rVV10": [9.2, 5.9], "r²SCAN": [10.6, 5.6], "PBEsol": [9.1, 6.2]}, "reversed_state's_energy_meV_per_formula_unit": {"r²SCAN+rVV10": 23.1, "r²SCAN": 22.3, "PBEsol": 21.5, "LDA": 23.6}, "no_field": "In LDA the band takes another way, or is too irregular for one.", "r²SCAN+rVV10": {"tetragonal_minimum": "yes", "anions'_mean_travel_against_the_cations_A": 0.515, "effective_charge_of_an_anion_over_that_travel_e": -1.97, "images": {"charge_switched_uC_per_cm2": [0.0, 6.0, 12.4, 19.1, 26.5, 35.0, 45.9, 57.8, 66.9, 73.3, 82.4, 89.3, 95.4], "energy_meV_per_formula_unit": [0.0, 4.8, 16.2, 27.6, 32.4, 28.7, 24.0, 30.3, 39.0, 41.3, 35.5, 27.1, 23.1], "largest_force_left_eV_per_A": 0.03}}, "top": {"r²SCAN+rVV10": {"a_b_c_A": [5.218, 5.074, 5.079], "volume_per_cation_site_A3": 33.62, "by_element": {"Y": {"coordination": 7.1, "bond_A": 2.292, "bader_charge_e": 2.26}, "Hf": {"coordination": 6.4, "bond_A": 2.125, "bader_charge_e": 2.73}, "Zr": {"coordination": 6.3, "bond_A": 2.133, "bader_charge_e": 2.69}, "Ga": {"coordination": 4.1, "bond_A": 1.912, "bader_charge_e": 1.99}, "O": {"coordination": 3.2, "bond_A": 2.126, "bader_charge_e": -1.36}}, "mean_anion_shifts_from_fluorite_A": {"tetragonal_along_a": 0.295, "polar_along_c": -0.125, "antipolar_along_c": -0.098}}, "gap_eV": {"r²SCAN+rVV10": 4.18, "HSE06": 5.31}}}, "with the layers changing roles": {"motion": "The spacer layers turn polar as the polar ones turn into spacers. Halfway is the Pbcn structure, or the tetragonal one where the antipolar shift vanishes.", "barrier_meV_per_formula_unit": {"r²SCAN+rVV10": 101.7, "HSE06": 59.6}, "HSE06_along_the_band": {"about": "The r²SCAN+rVV10 top is image 7, where the start is 0. HSE06 was run on each inner image whose r²SCAN+rVV10 energy over the start is positive and exceeds 80% of HSE06's at that top, and its highest counts as its top. Its own path wasn't relaxed.", "energy_by_image_meV_per_formula_unit": {"2": 29.5, "3": 49.0, "4": 55.6, "5": 55.5, "6": 53.9, "7": 50.3, "8": 59.6, "9": 58.7, "10": 41.5}}, "another_way": "In r²SCAN+rVV10 this band keeps an antipolar shift halfway, as the Pbcn structure does. A second band to the same state, begun by the tetragonal structure, has a barrier of 42.4 meV per formula unit. So this route's other values aren't for the lowest way to that state.", "polarisation_uC_per_cm2": {"r²SCAN+rVV10": 48.1, "r²SCAN": 46.4, "PBEsol": 48.8, "LDA": 50.8}, "steepest_slope_as_a_field_there_and_back_MV_per_cm": {"r²SCAN+rVV10": [14.8, 12.1]}, "reversed_state's_energy_meV_per_formula_unit": {"r²SCAN+rVV10": 13.1, "r²SCAN": 12.5, "PBEsol": 13.3, "LDA": 15.4}, "no_field": "In r²SCAN, PBEsol and LDA the band takes another way, or is too irregular for one.", "antipolar_shift_near_halfway_A": {"r²SCAN+rVV10": 0.28, "r²SCAN": 0.03, "PBEsol": 0.01, "LDA": 0.01}, "r²SCAN+rVV10": {"anions'_mean_travel_against_the_cations_A": 0.522, "effective_charge_of_an_anion_over_that_travel_e": -1.96, "images": {"charge_switched_uC_per_cm2": [0.0, 10.3, 21.7, 32.0, 39.0, 42.4, 44.9, 46.5, 50.9, 60.3, 72.6, 86.0, 96.2], "energy_meV_per_formula_unit": [0.0, 12.6, 44.5, 74.7, 91.3, 96.7, 99.7, 101.9, 97.3, 83.4, 55.1, 25.1, 13.1], "largest_force_left_eV_per_A": 0.07}}, "top": {"r²SCAN+rVV10": {"a_b_c_A": [5.593, 4.99, 5.17], "volume_per_cation_site_A3": 36.08, "by_element": {"Y": {"coordination": 5.8, "bond_A": 2.228, "bader_charge_e": 2.26}, "Hf": {"coordination": 5.8, "bond_A": 2.082, "bader_charge_e": 2.74}, "Zr": {"coordination": 5.6, "bond_A": 2.091, "bader_charge_e": 2.69}, "Ga": {"coordination": 4.4, "bond_A": 1.93, "bader_charge_e": 1.98}, "O": {"coordination": 2.9, "bond_A": 2.085, "bader_charge_e": -1.36}}, "mean_anion_shifts_from_fluorite_A": {"tetragonal_along_a": 0.511, "polar_along_c": 0.014, "antipolar_along_c": 0.332}}, "gap_eV": {"r²SCAN+rVV10": 3.93, "HSE06": 5.06}}}, "across the cation planes": {"motion": "The threefold oxygens go on through a plane of cations, by the Pbcm structure. That moves charge the opposite way to the other two routes.", "barrier_meV_per_formula_unit": {"r²SCAN+rVV10": 135.7, "r²SCAN": 148.0, "PBEsol": 137.5, "LDA": 133.6, "HSE06": 165.7}, "polarisation_uC_per_cm2": {"r²SCAN+rVV10": 68.1, "r²SCAN": 69.2, "PBEsol": 67.6, "LDA": 67.6}, "steepest_slope_as_a_field_there_and_back_MV_per_cm": {"r²SCAN+rVV10": [15.1, 14.6], "r²SCAN": [15.7, 15.5], "PBEsol": [15.5, 15.4], "LDA": [16.3, 15.9]}, "reversed_state's_energy_meV_per_formula_unit": {"r²SCAN+rVV10": 5.4, "r²SCAN": 5.2, "PBEsol": 4.4, "LDA": 4.6}, "r²SCAN+rVV10": {"anions'_mean_travel_against_the_cations_A": 0.719, "effective_charge_of_an_anion_over_that_travel_e": -2.02, "images": {"charge_switched_uC_per_cm2": [0.0, 7.1, 17.3, 30.8, 48.4, 69.5, 87.2, 104.1, 117.9, 128.6, 136.2], "energy_meV_per_formula_unit": [0.0, 8.0, 37.4, 77.2, 116.7, 135.7, 121.5, 84.7, 43.5, 14.1, 5.4], "largest_force_left_eV_per_A": 0.04}}, "top": {"r²SCAN+rVV10": {"a_b_c_A": [5.271, 4.985, 4.994], "volume_per_cation_site_A3": 32.8, "by_element": {"Y": {"coordination": 6.5, "bond_A": 2.267, "bader_charge_e": 2.23}, "Hf": {"coordination": 6.2, "bond_A": 2.114, "bader_charge_e": 2.71}, "Zr": {"coordination": 6.2, "bond_A": 2.131, "bader_charge_e": 2.67}, "Ga": {"coordination": 4.7, "bond_A": 1.94, "bader_charge_e": 1.97}, "O": {"coordination": 3.1, "bond_A": 2.107, "bader_charge_e": -1.35}}, "mean_anion_shifts_from_fluorite_A": {"tetragonal_along_a": 0.369, "polar_along_c": 0.619, "antipolar_along_c": 0.617}}, "gap_eV": {"r²SCAN+rVV10": 3.85, "HSE06": 4.96}}}}, "easiest_uniform_route": {"r²SCAN+rVV10": "by the tetragonal structure or with the layers changing roles (within 2 meV)", "note": "r²SCAN+rVV10 counts the second band with the layers changing roles. The other methods have only the first bands."}, "lowest_free_path_found": {"search": "PET-MAD relaxed 14 paths, towards 3 reversed states. The one that was kept, by its r²SCAN+rVV10 top, began as the route with the layers changing roles, taken as a moving front. It has 3 high summits in PET-MAD, of which r²SCAN+rVV10 refined 1. No path began from the second, lower band with the layers changing roles, which might have led to a lower one.", "barrier_meV_per_formula_unit": {"r²SCAN+rVV10": 33.5, "r²SCAN": 33.6, "PBEsol": 32.4, "LDA": 30.1, "HSE06": 31.9}, "r²SCAN+rVV10": {"barrier_eV_per_cell": 1.07, "barrier_over_the_lowest_uniform_one": 0.81, "rows_of_oxygen_at_the_top": {"under a fifth of the way": 1, "on their way": 7, "over four fifths of the way": 8}}, "top": {"r²SCAN+rVV10": {"a_b_c_A": [5.211, 5.069, 5.084], "volume_per_cation_site_A3": 33.57, "by_element": {"Y": {"coordination": 7.2, "bond_A": 2.294, "bader_charge_e": 2.25}, "Hf": {"coordination": 6.5, "bond_A": 2.128, "bader_charge_e": 2.73}, "Zr": {"coordination": 6.4, "bond_A": 2.139, "bader_charge_e": 2.69}, "Ga": {"coordination": 4.1, "bond_A": 1.896, "bader_charge_e": 1.98}, "O": {"coordination": 3.2, "bond_A": 2.13, "bader_charge_e": -1.36}}, "mean_anion_shifts_from_fluorite_A": {"tetragonal_along_a": 0.291, "polar_along_c": -0.118, "antipolar_along_c": 0.109}}, "gap_eV": {"r²SCAN+rVV10": 4.3, "HSE06": 5.42}}}, "changes": {"from": "Hf0.5Zr0.5O2, stress-free", "the barrier to uniform reversal by the tetragonal structure, in meV per formula unit": {"r²SCAN+rVV10": -21.0, "r²SCAN": -21.0, "PBEsol": -19.0, "HSE06": -20.8, "methods_agree_on_the_sign": "yes among these, but there is no value in LDA"}, "the barrier to uniform reversal with the layers changing roles, in meV per formula unit": {"r²SCAN+rVV10": 3.4, "HSE06": 5.3, "methods_agree_on_the_sign": "yes among these, but there is no value in r²SCAN, PBEsol and LDA"}, "the barrier to uniform reversal across the cation planes, in meV per formula unit": {"r²SCAN+rVV10": -12.5, "r²SCAN": -13.8, "PBEsol": -14.9, "LDA": -14.7, "HSE06": -15.8, "methods_agree_on_the_sign": "yes"}, "the barrier on the lowest free path found, in meV per formula unit": {"methods_agree_on_the_sign": "yes", "note": "The two paths lead to different reversed states, by different routes, which the methods can rank differently."}, "the polarisation that reverses by the tetragonal structure, in μC/cm²": {"r²SCAN+rVV10": -6.1, "r²SCAN": -6.1, "PBEsol": -6.0, "LDA": -6.8, "methods_agree_on_the_sign": "yes"}, "the polarisation that reverses across the cation planes, in μC/cm²": {"r²SCAN+rVV10": 0.8, "r²SCAN": 0.7, "PBEsol": 0.6, "LDA": 0.9, "methods_agree_on_the_sign": "yes"}}, "r²SCAN+rVV10_structure_at_the_top_by_the_tetragonal_structure": {"cell_A": [[10.435, 0.0, 0.0], [0.0, 10.149, 0.0], [0.0, 0.0, 10.159]], "fractional_positions": {"Y": "0.0033 0.0043 0.0203", "Hf": "0.9921 0.0062 0.5275; 0.0092 0.2471 0.7737; 0.9893 0.5094 0.5325; 0.0067 0.7445 0.2796; 0.2487 0.2548 0.5117; 0.2422 0.7417 0.5182; 0.5133 0.2434 0.2766; 0.5155 0.2407 0.7770; 0.4892 0.5046 0.0295; 0.4854 0.4999 0.5270; 0.5078 0.7374 0.2793; 0.7602 0.0050 0.7802; 0.7473 0.2414 0.0314; 0.7409 0.2459 0.5299; 0.7382 0.7460 0.0301", "Zr": "0.9966 0.2416 0.2850; 0.9885 0.5169 0.0135; 0.0085 0.7553 0.7718; 0.2525 0.0051 0.2715; 0.2580 0.0066 0.7699; 0.2667 0.2475 0.0156; 0.2506 0.5023 0.7779; 0.2428 0.7447 0.0297; 0.4964 0.9974 0.0245; 0.4877 0.0004 0.5245; 0.5054 0.7432 0.7748; 0.7593 0.9987 0.2755; 0.7614 0.5000 0.2755; 0.7534 0.5017 0.7765; 0.7393 0.7464 0.5288", "Ga": "0.2561 0.4980 0.2711", "O": "0.1472 0.1531 0.1530; 0.1033 0.1193 0.4007; 0.1461 0.1209 0.6427; 0.1241 0.1372 0.8923; 0.1647 0.3629 0.3568; 0.0905 0.3658 0.6309; 0.1526 0.3869 0.9170; 0.1430 0.5907 0.1541; 0.0949 0.6293 0.4139; 0.1438 0.6191 0.6540; 0.1042 0.6355 0.9027; 0.0950 0.8467 0.1329; 0.1645 0.8621 0.3743; 0.0872 0.8607 0.6209; 0.1611 0.8724 0.8789; 0.4025 0.1398 0.1431; 0.3530 0.1226 0.3959; 0.3974 0.1402 0.6436; 0.3693 0.1274 0.8933; 0.3388 0.3991 0.1355; 0.4156 0.3631 0.3970; 0.3323 0.3946 0.6298; 0.4091 0.3763 0.8851; 0.3983 0.6506 0.1358; 0.3461 0.6135 0.3882; 0.3912 0.6385 0.6403; 0.3534 0.6252 0.8952; 0.3316 0.9049 0.1187; 0.4095 0.8761 0.3789; 0.3328 0.8919 0.6238; 0.4118 0.8829 0.8780; 0.6467 0.1120 0.1463; 0.6052 0.1096 0.3969; 0.6455 0.1151 0.6495; 0.6149 0.1133 0.8988; 0.5964 0.3602 0.1278; 0.6713 0.3496 0.3715; 0.5867 0.3594 0.6286; 0.6670 0.3549 0.8788; 0.6442 0.6097 0.1464; 0.6003 0.6034 0.3957; 0.6408 0.6133 0.6461; 0.6022 0.6117 0.8970; 0.5839 0.8535 0.1292; 0.6634 0.8502 0.3728; 0.5834 0.8570 0.6253; 0.6621 0.8591 0.8784; 0.8892 0.1340 0.1544; 0.8558 0.1350 0.4016; 0.8963 0.1387 0.6483; 0.8608 0.1433 0.8945; 0.8689 0.3808 0.1316; 0.9166 0.3932 0.3843; 0.8342 0.3928 0.6255; 0.9158 0.3980 0.8682; 0.8918 0.6352 0.1494; 0.8496 0.6328 0.3987; 0.8909 0.6389 0.6508; 0.8537 0.6336 0.9029; 0.8347 0.8854 0.1274; 0.9166 0.8931 0.3755; 0.8319 0.8984 0.6201; 0.9076 0.8932 0.8648"}}, "notes_on_the_results": {"doubts": ["In LDA the band by the tetragonal structure settled on another way than in r²SCAN+rVV10, so its top (42.1 meV per formula unit) isn't counted as this route's barrier.", "In r²SCAN the band with the layers changing roles settled on another way than in r²SCAN+rVV10, so its top (41.6 meV per formula unit) isn't counted as this route's barrier.", "In PBEsol the band with the layers changing roles settled on another way than in r²SCAN+rVV10, so its top (41.3 meV per formula unit) isn't counted as this route's barrier.", "In LDA the band with the layers changing roles settled on another way than in r²SCAN+rVV10, so its top (39.9 meV per formula unit) isn't counted as this route's barrier.", "In r²SCAN+rVV10 the band with the layers changing roles turns sharply at its highest image, which thus wasn't climbing when the band ended. So that barrier is only that image's height, and may be no saddle's."]}, "run_times": ["tighter r²SCAN+rVV10 relaxations of the phases in our DFT code, 12 runs (95 atoms): 64 to 212 s each on 8 vCPUs (AMD EPYC, Intel Xeon).", "one route's r²SCAN+rVV10 relaxations and elastic bands in our DFT code, with starts and steps from PET-MAD, 4 runs (95 atoms): 895 to 2,047 s each on 8 vCPUs (AMD EPYC, Intel Xeon).", "a search for paths with PET-MAD, and its r²SCAN+rVV10 saddles in our DFT code, 2 runs (95 atoms): 1,202 to 1,628 s each on 16 vCPUs (AMD EPYC).", "r²SCAN+rVV10 single points in our DFT code, with a search for lower electronic states and Bader charges (95 atoms): 2,232 s on 8 vCPUs (AMD EPYC).", "the phases, bands and saddle relaxed again in r²SCAN, in our DFT code, with steps from PET-MAD (95 atoms): 4,200 s on 8 vCPUs (Intel Xeon).", "tighter r²SCAN relaxations of the phases in our DFT code (95 atoms): 198 s on 8 vCPUs (AMD EPYC).", "r²SCAN single points in our DFT code, with a search for lower electronic states (95 atoms): 536 s on 8 vCPUs (AMD EPYC).", "the phases, bands and saddle relaxed again in PBEsol, in our DFT code, with steps from PET-MAD (95 atoms): 3,879 s on 8 vCPUs (Intel Xeon).", "tighter PBEsol relaxations of the phases in our DFT code (95 atoms): 329 s on 8 vCPUs (Intel Xeon).", "PBEsol single points in our DFT code, with a search for lower electronic states (95 atoms): 141 s on 8 vCPUs (AMD EPYC).", "the phases, bands and saddle relaxed again in LDA, in our DFT code, with steps from PET-MAD (95 atoms): 2,014 s on 8 vCPUs (Intel Xeon).", "tighter LDA relaxations of the phases in our DFT code (95 atoms): 139 s on 8 vCPUs (Intel Xeon).", "LDA single points in our DFT code, with a search for lower electronic states (95 atoms): 285 s on 8 vCPUs (AMD EPYC).", "HSE06 single points in our DFT code, with a search for lower electronic states (95 atoms): 2,389 s on 16 vCPUs (Intel Xeon).", "r²SCAN+rVV10 single points in our DFT code, with a search for lower electronic states and Berry phases (95 atoms): 2,927 s on 8 vCPUs (Intel Xeon).", "r²SCAN single points in our DFT code, with a search for lower electronic states and Berry phases (95 atoms): 1,807 s on 8 vCPUs (AMD EPYC).", "PBEsol single points in our DFT code, with a search for lower electronic states and Berry phases (95 atoms): 630 s on 8 vCPUs (AMD EPYC).", "LDA single points in our DFT code, with a search for lower electronic states and Berry phases (95 atoms): 1,037 s on 8 vCPUs (Intel Xeon).", "r²SCAN+rVV10 single points in our DFT code, with a search for lower electronic states, 3 runs (95 atoms): 221 to 454 s each on 8 vCPUs (AMD EPYC, Intel Xeon).", "HSE06 single points in our DFT code, with a search for lower electronic states (95 atoms): 76 s on one H100."]}